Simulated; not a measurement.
{"formula": "Zr2BeP", "space_group": "P2_1/m", "property": "optical response and colour of a metal", "method": {"name": "r²SCAN", "program": "dft", "known_error": "In our tests on 21 metals, its reflectance near 633 nm missed the measured one by 4 percentage points in the median, but by 19 to 28 in copper, TiN and AuAl₂, and in an earlier test by 38 in VN."}, "notes": ["The spectrum is that of independent particles, without local fields or spin–orbit coupling. The free electrons' damping isn't calculated, but taken as 0.1 eV. The transitions between bands are smeared by 0.1 eV, and their lifetimes, which would smooth peaks and dips, are left out.", "A reflectance is a flat surface's at normal incidence, and the colour is that of its mirror reflection in daylight. They and ε are means over polarisations. The film is free-standing and has that mean ε, and the sunlight is AM1.5G. The sphere is far smaller than the wavelength, and a value for a range is a mean over photon energy.", "The lowest plasmon is taken as the first energy at which ε₁ rises through zero with an ε₂ under 2, or under 5 if that zero is sharp. The strongest peak of energy loss can lie far higher. Over 8 eV ε₁ often grazes zero, so the plasmon can be many eV wide, and another zero could have counted. Its energy hasn't been tested against measurement."], "values": {"unscreened_plasma_energy_of_free_electrons_eV": 3.75, "least_unscreened_plasma_energy_over_polarisations_eV": 2.72, "polarisation_of_plasmon_and_onset": "in the direction in which the crystal conducts best", "lowest_plasmon_eV": 18.36, "interband_onset_eV": null, "reflectance_percent": {"450 nm": 43, "550 nm": 45, "633 nm": 48, "650 nm": 49}, "permittivity_at_633_nm": {"ε1": 3.8, "ε2": 17}, "interband_ε2": {"0.5 eV": 31, "0.75 eV": 20, "1 eV": 20, "1.25 eV": 19, "1.5 eV": 22, "2 eV": 17, "3 eV": 13, "5 eV": 10}, "colour_CIELAB": {"L*": 73, "a*": 2, "b*": 2, "C*": 3}, "sunlight_absorbed_by_an_opaque_piece_percent": 49, "daylight_through_a_10_nm_film_percent": 29, "width_of_hyperbolic_range_eV": 0.0, "absorption_of_a_small_sphere_in_water_um2_per_um3": {"400 to 700 nm": 14, "700 to 1350 nm": 5.8}, "mean_interband_ε2_from_800_to_2500_nm": 21}, "structure": {"cell": {"a": 5.191, "b": 3.554, "c": 7.41, "beta": 110.07}, "sites": [["Zr", "2e", 0.2187, 0.25, 0.4273], ["Zr", "2e", 0.7194, 0.25, 0.9271], ["Be", "2e", 0.643, 0.25, 0.2833], ["P", "2e", 0.1519, 0.25, 0.7837]], "relaxed_in": "r²SCAN", "starting_structure": "a calculated one from the Open Quantum Materials Database"}, "ground_state": {"method": "r²SCAN", "program": "dft", "energy_above_hull_meV_per_atom": 0, "magnetic_order": "none"}, "notes_on_the_results": {"notes": ["The free electrons' plasma energy is 3.75 eV (4.9 along b, 3.2 at 12° from a and 2.7 at 32° from c). The plasmon is given for light polarised in the direction in which the crystal conducts best. That polarisation's ε₁ first rises through zero at 1.31 eV, but with an ε₂ of 17 that is too damped to count as a plasmon. The lowest zero that is sharp, or has little loss, is the plasmon at 18.36 eV.", "For light polarised in the direction in which the crystal conducts best, the ε₂ of the transitions between bands is already over 1 at 0.3 eV, the lowest energy that is looked at, so no onset is given. A clear window, in which it stays under 1 just above the plasmon, is looked for only where the plasmon lies under 5 eV.", "At 633 nm, depending on the polarisation, the reflectance runs from 44 to 51%, a contrast of 7 points.", "The absorption of a small sphere of it in water has no strong, clear peak between 0.5 and 5 eV, but rises to 50 μm² per μm³ by 5 eV. The sphere's plasmon needs ε₁ near −3.5 and a small ε₂.", "From 5.08 eV to 7.57 eV, ε₁ is negative for one polarisation and positive for another, and that is the widest of several such stretches. But to count as hyperbolic it has to be larger in size than ε₂ in both, and no such range is 0.05 eV wide. Within that stretch it comes nearest at 6.28 eV, where ε is −1.7 + 8.8i along b and 1.6 + 8.3i at 18° from c."]}, "run_times": {"this_property": ["r²SCAN single point with independent-particle optics (8 atoms, 420 k-points, 210-point k-mesh for the optics, 91 bands, k·p interpolation between the k-points): 1.8 min on 4 vCPUs (Intel Xeon)."]}}